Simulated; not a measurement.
{"formula": "Gd2CuO4", "space_group": "I4/mmm", "property": "the electronic and static permittivities, Born charges and optical vibrations at Γ", "method": {"name": "the dielectric response, starting from the crystal as relaxed in r²SCANh", "program": "our DFT code", "run_in": "PBEsol+U", "as_run": ["Perturbation theory here doesn't take r²SCANh with spin, so the crystal was relaxed again in PBEsol+U, with a U of 7 eV on Cu. Its cell is then 1.4% smaller, and its gap on the k-mesh is 0.46 eV."], "in_general": "Perturbation theory gives the electronic permittivity and Born charges, without dispersion corrections. Where it can't take the ground state's functional, the crystal is relaxed in another. Harmonic vibrations give the ions' part. Against measurements, r²SCAN's electronic permittivity was typically 5% off (HSE06's 2%), at worst 31% high or 66% low, and the top frequency 3%. Across 120 crystals, r²SCAN's static permittivity was typically 4% off below 20, and 21% above. Our DFT code gives the electrons' response and force constants. A repeat uses VASP. Our own scripts take slopes where VASP gives only forces or Berry phases, impose symmetry and sum rules, find the modes, and apply Gonze and Lee's formulas.", "caveats": ["In our tests on other crystals, without a U, PBEsol's electronic permittivity was typically 10% above measurement, and more at narrow gaps."]}, "notes": ["Our DFT code calculated the response to a field and the vibrations at Γ by perturbation theory in PBEsol+U, for the relaxed crystal, in its magnetic order and averaged over that order's domains."], "values": {"electronic_permittivity": 6.94, "static_permittivity": 21.8, "refractive_index": 2.634, "birefringence": 0.65, "lowest_optical_vibration_at_Γ_in_cm⁻¹": 110, "highest_vibration_at_Γ_without_the_longitudinal_shift_in_cm⁻¹": 574, "highest_vibration_at_Γ_with_the_longitudinal_shift_in_cm⁻¹": 631}, "structure": {"cell": {"a": 3.878, "c": 11.841}, "sites": [["Gd", "4e", 0, 0, 0.3501], ["Cu", "2a", 0, 0, 0], ["O", "4c", 0, 0.5, 0], ["O", "4d", 0, 0.5, 0.25]], "relaxed_in": "r²SCANh", "starting_structure": "a calculated one from the Materials Project"}, "notes_on_the_results": {"notes": ["Perturbation theory here doesn't take r²SCANh with spin, so the crystal was relaxed again in PBEsol+U, with a U of 7 eV on Cu. Its cell is then 1.4% smaller, and its gap on the k-mesh is 0.46 eV. In our tests on other crystals, without a U, PBEsol's electronic permittivity was typically 10% above measurement, and more at narrow gaps.", "Electronic permittivity ε∞, with the ions held: 8.03 in the plane of a and b and 4.76 along c, with a mean of 6.94. Well below the gap and above the vibrations, the mean gives a refractive index of 2.634, and the birefringence is 0.650, with the lower index for a field along c.", "Born charges in e, as means over directions: Gd +3.97, Cu +2.00 (principal values +0.65, +2.67 and +2.67), O1 −2.35 (principal values −3.08, −2.07 and −1.90), O2 −2.62 (principal values −2.83, −2.83 and −2.22).", "Static permittivity, with the ions free and the cell held: 24.7 in the plane of a and b and 16.1 along c, with a mean of 21.8. Of the 14.9 that the ions add to the mean, 4.37 comes from the vibration at 264 cm⁻¹ (kinetic energy 78% O and 21% Cu), 4.15 from that at 110 cm⁻¹ (47% Cu, 32% O and 21% Gd) and 3.36 from that at 240 cm⁻¹ (86% O). The polar vibrations' mean frequency, weighted by what each adds and taken over inverse squares, is 172 cm⁻¹.", "Optical vibrations at Γ, without the longitudinal shift, in cm⁻¹: 110* (×2), 117 (×2), 125*, 214, 240*, 249, 264* (×2), 343* (×2), 345, 501 (×2), 505*, 574* (×2). Those marked * are infrared-active. The lowest one's kinetic energy is 47% Cu, 32% O and 21% Gd, and the highest one's 86% O and 14% Cu. With the field that a long polar wave brings, the highest frequency in any direction is 631 cm⁻¹."]}, "run_times": {"this_calculation": ["Our DFT code, PBEsol+U single point, 6 runs (14 atoms, spin-polarised): from 9 s (36 k-points, light settings) to 46 s (256 k-points) on 4 vCPUs (Intel Xeon), summing to 2.0 min.", "Our DFT code, PBEsol+U search for the lowest filling of the orbitals, 2 runs (14 atoms, 3×3×3 k-mesh, spin-polarised, light settings): 7 to 22 s each on 4 vCPUs (Intel Xeon).", "Our DFT code, PBEsol+U relaxation (14 atoms, 120 k-points, spin-polarised, 6 steps): 42 s on 16 vCPUs (AMD EPYC).", "Our DFT code, PBEsol+U single point with band energies (14 atoms, 200 k-points, bands at 134 k-points, spin-polarised): 22 s on 16 vCPUs (AMD EPYC).", "Our DFT code, PBEsol+U single point with band energies, 2 runs (14 atoms, 200 k-points, spin-polarised): 32 s (bands at 20 k-points) and 32 s (bands at 8 k-points) on 4 vCPUs (Intel Xeon).", "Our DFT code, PBEsol+U DFPT Γ-point phonons, permittivity and Born charges with their ground state (14 atoms, 200 k-points, 800-point k-mesh for the field's response in a reduced basis, spin-polarised): 48 min on 16 vCPUs (AMD EPYC).", "Together these used 13 vCPU-hours."]}}